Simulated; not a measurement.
{"formula": "Sc3Cu3Bi4", "space_group": "I-43d", "property": "refractive index and optical absorption", "method": {"name": "r²SCAN with spin–orbit coupling, by independent particles, with the shift that would give HSE06's gap without the coupling, and without excitons, local fields or phonons", "program": "dft", "known_error": "In our tests it missed 15 measured gaps of compounds of Tl, Pb or Bi by 0.4 eV on average, mostly too low, and eight refractive indices were 4% too high."}, "notes": ["Each transition is smeared by 0.1 eV, which limits how well an onset is placed.", "The remaining notes are on the crystal's structure and ground state.", "The ground state's band edges weren't searched for again with spin–orbit coupling, so its gap with that may be too wide. The ground state's two gaps alone don't show whether spin–orbit coupling has inverted the bands.", "With spin–orbit coupling a gap in r²SCAN is usually too narrow, unless the bands are inverted, so it needn't be nearer the real one than the gap without."], "caution": "Some of these results are doubtful; see the notes after them.", "values": {"refractive_index_at_long_wavelengths": 5.78, "electronic_permittivity": 33.4, "refractive_index_at_589_nm": 4.37, "abbe_number": null, "onset_of_direct_absorption_at_1_per_μm_eV": 0.61, "onset_above_band_gap_eV": 0.2, "onset_of_direct_absorption_at_10_per_μm_eV": 0.86, "direct_absorption_at_589_nm_per_μm": 79, "efficiency_of_an_ideal_solar_cell_0.5_μm_thick_by_direct_absorption_percent": 9.3}, "structure": {"cell": {"a": 9.523}, "sites": [["Sc", "12a", 0.375, 0, 0.25], ["Cu", "12b", 0.875, 0, 0.25], ["Bi", "16c", 0.082, 0.082, 0.082]], "relaxed_in": "r²SCAN", "starting_structure": "a calculated one from the Alexandria database"}, "ground_state": {"method": "r²SCAN", "program": "dft", "energy_above_hull_meV_per_atom": 132, "magnetic_order": "none"}, "notes_on_the_results": {"notes": ["Every transition is moved up by 0.22 eV, which without the coupling would make the least direct gap 0.70 eV, as in HSE06. The coupling narrows r²SCAN's least direct gap by 0.17 eV, to 0.31 eV, which the shift makes 0.53 eV. It narrows r²SCAN's band gap by 0.19 eV, and the same change turns the 0.59 eV in HSE06 into 0.40 eV.", "Up to 8 eV, the mean ε₂, smoothed by 0.1 eV, has a peak of 39 at 1.6 eV.", "Light of 589 nm lies above the direct gap, so the index there is the real part of a complex one, which we haven't tested and which can change fast with the wavelength. The index doesn't rise from 656 nm to 486, where it is 4.93 and 3.47, so it has no Abbe number.", "Sunlight (AM1.5G) offers 66.9 mA/cm² above the band gap of 0.40 eV, of which a film 500 nm thick on a mirror, with no reflection at its front, absorbs 63.4 by direct transitions. With only the radiative loss of a perfect absorber with that gap, a film's efficiency would be 9.3%.", "Without the coupling, by the same functional and shift, absorption would reach 1 per μm at 0.78 eV, which is 0.19 eV above its band gap of 0.59 eV; at 589 nm the absorption would be 94 per μm and the index 4.39; a film's efficiency would be 16.9%.", "The remaining notes are on the crystal's structure and ground state.", "In r²SCAN, a gap as narrow as this crystal's is often half the real one, or less."]}, "run_times": {"this_property": ["r²SCAN single point (20 atoms, 3×3×3 k-mesh): 12 s on 4 vCPUs (Intel Xeon).", "HSE06 single point with band energies (20 atoms, 32 k-points, bands at 1 k-point): 28 s on 16 vCPUs (AMD EPYC).", "r²SCAN+SOC single point with band energies (20 atoms, 32 k-points, with a search for the band edges over many further k-points): 24 s on 16 vCPUs (AMD EPYC).", "r²SCAN+SOC ground state and band symmetries (20 atoms, 4×4×4 k-mesh): 6.4 min on 16 vCPUs (Intel Xeon).", "r²SCAN+SOC single point with independent-particle optics (20 atoms, 4×4×4 k-mesh, 16×16×16 k-mesh for the optics, 524 bands): 23 min on 16 vCPUs (Intel Xeon).", "r²SCAN single point with independent-particle optics (20 atoms, 4×4×4 k-mesh, 16×16×16 k-mesh for the optics, 262 bands): 4.5 min on 16 vCPUs (Intel Xeon).", "r²SCAN single point with independent-particle optics (20 atoms, 5×5×5 k-mesh, 262 bands, k·p interpolation between the k-points): 2.8 min on 4 vCPUs (Intel Xeon).", "Together these used 9.4 vCPU-hours."]}}